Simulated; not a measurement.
{"title": "Diffusion of H through hexagonal VN, as an interstitial", "series": ["H in conducting nitrides, between the sites", "Light impurities in hexagonal VN, between the sites"], "method": "Plane-wave PAW DFT in VASP 6.6.1, in a neutral periodic cell of the ideal crystal, of fixed size, with no spin–orbit coupling. The supercells have no spin, though PBEsol tested the guest's main structures for a moment. The learned potentials PET-OMat-S 1.0 and PET-MAD-S 1.6 proposed structures and shaped the optimiser's steps, and give none of the values. r²SCAN relaxed them with quicker settings: a coarse 2×2×2 k-mesh, a smearing of 0.2 eV, a cutoff of 400 eV, and softer PAW datasets, some with fewer semicore shells. Those also gave the guest's force constants, by central differences with the host held still. Its final energies are single points at 500 eV, with the recommended or harder datasets, on a 6×5×5 mesh in the coarse mesh's density (Harris's energy), extrapolated from a smearing of 0.1 eV to none. For those each structure was given any symmetry that it had within 0.1 Å, and stretched to those datasets' lattice, which was relaxed at 800 eV. r²SCAN+rVV10, PBEsol and RPBE gave single points at those structures on the coarse mesh, stretched to each one's own lattice (for r²SCAN+rVV10 only to first order, by the pressure), and take r²SCAN's correction for the mesh and its force constants. Each relaxed its own gases and elements.", "search": "Between them the potentials found 10 forms and tried 50 paths. r²SCAN's runs on those that could matter numbered 7 for single points, 2 for relaxations and 4 for searches for saddles. Each new saddle that converged was followed down to its ends. Twenty random cases were searched again, harder and from another seed but with the same potentials. They gave no path that was over 0.02 eV (1%) lower. The guest may push out a host atom that stays near, but the crystal has no other defect. In a real film, grain boundaries are often much faster than the lattice.", "definitions": "A migration barrier is the highest saddle of the lowest path found on which the guest can travel without end in those directions, over its lowest form. Directions are on the conventional cell's three axes. The diffusivity is a lone interstitial's, from harmonic transition-state theory for each hop found, summed over the crystal's network of them. It counts only the guest's own vibrations, and leaves out the host's, tunnelling, recrossing, expansion, melting and changes of phase. The theory fails where a barrier is under a few kT, and an error of 0.1 eV is 0.75 decades at 400 °C. The activation energy and D₀ are those of the tangent to ln D against 1/kT. The permeability is the interstitials' steady flux times a film's thickness, with 1 bar of each named gas on one side and no guest on the other. It assumes a dilute solution, surfaces in equilibrium with the gases, and that no compound of the guest forms, so under a reactive gas it's only a coefficient, to be scaled down to the guest's real activity. A relaxation volume is the defect's swelling of the crystal at a fixed shape: the rise in the cell's pressure times its volume, over the bulk modulus for an even scaling of the perfect crystal. A free crystal's can differ much where the crystal is anisotropic or its atoms shift under pressure, and a small one even in sign. The strain energy is roughly what the even swelling would release, and hasn't been taken off.", "known_errors": "The main method was set against measurements of hydrogen in compounds: 1 of its activation energies was off by 22% (0.10 eV too high). That had too few cases for a verdict. Any other quantity here is unchecked. In tests, a still finer mesh moved barriers by up to 0.04 eV (3%) in eight cases, harder datasets at 600 eV by up to 0.01 eV (1%) in six, and a self-consistent density by as much in five. The fine mesh's own correction can be 0.2 eV (about 10%), so the path that the coarse one chose may not be quite the lowest. The cell's size wasn't tested. Relaxation volumes come from the coarse mesh, and were up to 12% off for five interstitials, and probably about 20% for copper's vacancy, though one doubtful test gave 50%. A hop that seemed to lie well under the highest had only one single point, which can miss its top.", "host": {"name": "hexagonal VN", "structure": "WC type", "space_group": "P-6m2 (187)", "r²SCAN lattice constants, Å": [2.731, 2.731, 2.638], "r²SCAN bulk modulus, under a uniform stretch with no relaxation, GPa": 360, "supercell": "128 sites, about 11 Å or more from their images", "formation energy, eV per atom": {"r²SCAN": -1.34, "r²SCAN+rVV10": -1.42, "PBEsol": -1.38, "RPBE": -0.97}, "r²SCAN mean Bader charges, e": {"V": 1.47, "N": -1.47}}, "traps": "In r²SCAN, the N vacancy binds this guest by 0.96 eV. In r²SCAN, the V vacancy binds this guest by 0.52 eV. Such traps lower the effective diffusivity, but not the steady permeation by interstitials.", "values": {"migration barrier along [0 0 1], eV": {"static": {"r²SCAN": 0.94, "r²SCAN+rVV10": 0.95, "PBEsol": 0.78, "RPBE": 0.81}, "with zero-point energies": {"r²SCAN": 0.83, "r²SCAN+rVV10": 0.84, "PBEsol": 0.68, "RPBE": 0.71}}, "migration barrier in all three dimensions, eV": {"static": {"r²SCAN": 1.81, "r²SCAN+rVV10": 1.85, "PBEsol": 1.8, "RPBE": 1.65}, "with zero-point energies": {"r²SCAN": 1.83, "r²SCAN+rVV10": 1.87, "PBEsol": 1.82, "RPBE": 1.67}}, "agreement": "r²SCAN, r²SCAN+rVV10, PBEsol and RPBE put the lowest static barrier from 0.78 to 0.95 eV, a spread of 18% of r²SCAN's value.", "diffusivity in the fastest direction": {"direction, in r²SCAN at 400 °C": "along [0 0 1]", "log₁₀ D, with D in m²/s": {"100 °C": {"r²SCAN": -17.1, "r²SCAN+rVV10": -17.2, "PBEsol": -15.0, "RPBE": -15.4}, "400 °C": {"r²SCAN": -11.8, "r²SCAN+rVV10": -11.9, "PBEsol": -10.7, "RPBE": -10.9}, "800 °C": {"r²SCAN": -9.4, "r²SCAN+rVV10": -9.4, "PBEsol": -8.6, "RPBE": -8.8}}, "activation energy at 400 °C, eV": {"r²SCAN": 0.88, "r²SCAN+rVV10": 0.89, "PBEsol": 0.72, "RPBE": 0.75}, "log₁₀ D₀ at 400 °C, with D₀ in m²/s": {"r²SCAN": -5.2, "r²SCAN+rVV10": -5.2, "PBEsol": -5.2, "RPBE": -5.2}}, "diffusivity in the slowest direction": {"direction, in r²SCAN at 400 °C": "within the (0 0 1) plane", "log₁₀ D, with D in m²/s": {"100 °C": {"r²SCAN": -30.8, "r²SCAN+rVV10": -31.3, "PBEsol": -30.6, "RPBE": -28.6}, "400 °C": {"r²SCAN": -19.5, "r²SCAN+rVV10": -19.8, "PBEsol": -19.4, "RPBE": -18.3}, "800 °C": {"r²SCAN": -14.3, "r²SCAN+rVV10": -14.5, "PBEsol": -14.2, "RPBE": -13.6}}, "activation energy at 400 °C, eV": {"r²SCAN": 1.87, "r²SCAN+rVV10": 1.91, "PBEsol": 1.86, "RPBE": 1.72}, "log₁₀ D₀ at 400 °C, with D₀ in m²/s": {"r²SCAN": -5.5, "r²SCAN+rVV10": -5.5, "PBEsol": -5.5, "RPBE": -5.5}}, "r²SCAN's diffusivity of deuterium over that of H": {"100 °C": 0.38, "400 °C": 0.55, "800 °C": 0.63}, "log₁₀ of the permeability in the fastest direction, in atoms m⁻¹ s⁻¹": {"under H₂": {"100 °C": {"r²SCAN": -5.6, "r²SCAN+rVV10": -5.3, "PBEsol": -2.2, "RPBE": -6.1}, "400 °C": {"r²SCAN": 5.7, "r²SCAN+rVV10": 5.9, "PBEsol": 7.6, "RPBE": 5.5}, "800 °C": {"r²SCAN": 11.0, "r²SCAN+rVV10": 11.1, "PBEsol": 12.2, "RPBE": 10.8}}}}, "the lowest form, in r²SCAN": {"form": "The guest lies 1.58 Å from the nearest site, which is one of V.", "guest's nearest atoms' distances, Å": {"V": [1.63, 1.63, 1.63], "N": [2.09, 2.09, 2.09, 2.09, 2.09, 2.09]}, "guest's Bader charge, e": -0.33, "guest's Bader volume, Å³": 2.8, "quanta of the guest's vibrations, meV": [88, 254, 254], "relaxation volume, Å³": 2.1, "strain energy of the fixed cell, eV": 0.0, "atoms around the guest (x y z from it, Å)": "V -1.41 -0.82 0.00; V 1.41 -0.82 0.00; V 0.00 1.63 0.00; N -1.39 0.80 1.34; N -1.39 0.80 -1.34; N 1.39 0.80 1.34; N 1.39 0.80 -1.34; N 0.00 -1.61 1.34; N 0.00 -1.61 -1.34; V -1.37 -0.79 2.64; V -1.37 -0.79 -2.64; V 1.37 -0.79 2.64; V 1.37 -0.79 -2.64; V 0.00 1.58 2.64; V 0.00 1.58 -2.64; V -2.74 1.58 0.00; V 2.74 1.58 0.00; V 0.00 -3.16 0.00; N 0.00 3.16 1.32; N 0.00 3.16 -1.32; N 2.74 -1.58 1.32; N 2.74 -1.58 -1.32"}, "the highest saddle for travel along [0 0 1], in r²SCAN": {"on a hop in which": "the guest moves 2.64 Å", "form": "The guest lies 1.1 Å from the nearest site, which is one of N.", "guest's nearest atoms' distances, Å": {"N": [1.1]}, "guest's Bader charge, e": 0.37, "guest's Bader volume, Å³": 1.4, "quanta of the guest's vibrations across the path, meV": [125, 267], "relaxation volume, Å³": 2.4, "strain energy of the fixed cell, eV": 0.01, "atoms around the guest (x y z from it, Å)": "N -0.95 0.55 0.00; N 1.78 0.56 0.00; N 0.40 -1.83 0.00; V -0.98 -1.06 -1.35; V -0.98 -1.06 1.35; V 0.43 1.38 -1.35; V 0.43 1.38 1.35; V 1.78 -1.03 -1.33; V 1.78 -1.03 1.33; N -0.95 0.55 2.65; N -0.95 0.55 -2.65; N 0.42 2.93 0.00; N -2.33 -1.82 0.00; V -2.32 1.34 -1.34; V -2.32 1.34 1.34; N 1.78 0.55 2.65; N 1.78 0.55 -2.65; N 0.41 -1.82 2.65; N 0.41 -1.82 -2.65"}, "the highest saddle for travel in all three dimensions, in r²SCAN": {"on a hop in which": "the guest moves 2.73 Å", "form": "The guest lies 0.82 Å from the nearest site, which is one of N. Site with no atom of its own within 0.7 Å: N (0.8 Å from the guest). An atom of N (1.0 Å from the guest) lies off the sites, or shares one.", "guest's nearest atoms' distances, Å": {"N": [1.03]}, "guest's Bader charge, e": 0.17, "guest's Bader volume, Å³": 1.5, "quanta of the guest's vibrations across the path, meV": [255, 380], "relaxation volume, Å³": 3.9, "strain energy of the fixed cell, eV": 0.02, "atoms around the guest (x y z from it, Å)": "N 0.89 -0.51 0.00; V -0.72 0.41 -1.42; V -0.72 0.41 1.42; N -2.02 -0.40 0.00; N -0.66 1.95 0.00; V 0.72 -2.02 -1.34; V 0.72 -2.02 1.34; V 2.11 0.39 -1.34; V 2.11 0.39 1.34; N 0.71 -0.41 2.65; N 0.71 -0.41 -2.65; N 2.08 1.95 0.00; N -0.65 -2.78 0.00; V -2.02 -1.98 -1.32; V -2.02 -1.98 1.32; V 0.71 2.74 -1.32; V 0.71 2.74 1.32; N -2.05 -0.41 2.66; N -2.05 -0.41 -2.66; N -0.67 1.98 2.66; N -0.67 1.98 -2.66; N 3.46 -0.41 0.00"}, "path": {"about": "These hops can be repeated without end, with any steps between forms that differ by under 0.35 Å, which are taken to have no barrier and aren't listed. Energies here are r²SCAN's with the quicker settings, which can be 0.1 eV or more off, over form A, which is the lowest. A form with no energy wasn't fully relaxed in DFT, and its shape may be a learned potential's.", "forms": {"A": {"energy, eV": 0.0, "form": "The guest lies 1.58 Å from the nearest site, which is one of V.", "guest's nearest atoms' distances, Å": {"V": [1.63, 1.63, 1.63], "N": [2.09, 2.09, 2.09, 2.09, 2.09, 2.09]}}}, "hops": [{"from": "A", "to": "A", "in which": "the guest moves 2.64 Å", "top, eV": 0.91}]}, "run_times": ["a perfect crystal, relaxed in r²SCAN in VASP, 3 runs (1 to 2 atoms): 64 to 182 s each on 32 vCPUs (AMD EPYC, Intel Xeon).", "a perfect crystal, relaxed in PBEsol in VASP, 2 runs (1 to 2 atoms): 40 to 72 s each on 32 vCPUs (AMD EPYC).", "a perfect crystal, relaxed in RPBE in VASP, 2 runs (1 to 2 atoms): 37 to 84 s each on 32 vCPUs (AMD EPYC, Intel Xeon).", "a perfect crystal, relaxed in r²SCAN+rVV10 in VASP, 2 runs (1 to 2 atoms): 110 to 111 s each on 32 vCPUs (AMD EPYC).", "a reference gas, relaxed in r²SCAN in VASP, with its vibrations, 2 runs (2 atoms): 197 to 351 s each on 16 vCPUs (AMD EPYC).", "a reference gas, relaxed in PBEsol in VASP, with its vibrations, 2 runs (2 atoms): 131 to 195 s each on 16 vCPUs (AMD EPYC).", "a reference gas, relaxed in RPBE in VASP, with its vibrations, 2 runs (2 atoms): 90 to 185 s each on 16 vCPUs (AMD EPYC).", "a reference gas, relaxed in r²SCAN+rVV10 in VASP, with its vibrations, 2 runs (2 atoms): 550 to 1,448 s each on 16 vCPUs (AMD EPYC).", "single points in r²SCAN and r²SCAN+rVV10 in VASP, with Bader charges by critic2, and r²SCAN's levels on the fine mesh, 5 runs (128 to 129 atoms): 1,794 to 3,566 s each on 32 vCPUs (AMD EPYC, Intel Xeon).", "a PBEsol single point in VASP, on the coarse mesh, 5 runs (128 to 129 atoms): 598 to 1,083 s each on 16 vCPUs (AMD EPYC, Intel Xeon).", "a RPBE single point in VASP, on the coarse mesh, 5 runs (128 to 129 atoms): 799 to 1,039 s each on 16 vCPUs (AMD EPYC).", "a search for forms and paths with the learned potential PET-OMat-S 1.0, which only proposes structures (129 atoms): 760 s on 8 vCPUs (Intel Xeon).", "a search for forms and paths with the learned potential PET-MAD-S 1.6, which only proposes structures (129 atoms): 1,384 s on 8 vCPUs (Intel Xeon).", "the choice of the next runs, with any further paths from the learned potential PET-OMat-S 1.0, 6 runs: 1 to 3 s each on 4 vCPUs (AMD EPYC, Intel Xeon).", "a r²SCAN single point in VASP, to screen a proposed structure, 7 runs (129 atoms): 585 to 896 s each on 16 vCPUs (AMD EPYC, Intel Xeon).", "a r²SCAN relaxation in VASP, with the guest's force constants, 2 runs (129 atoms): 1,926 to 6,255 s each on 32 vCPUs (Intel Xeon).", "a r²SCAN search for a saddle in VASP, with the guest's force constants and a descent to its ends, 4 runs (129 atoms): 1,436 to 6,919 s each on 32 vCPUs (AMD EPYC).", "PBEsol single points in VASP, with and without spin, 2 runs (129 atoms): 1,615 to 2,310 s each on 16 vCPUs (AMD EPYC)."]}